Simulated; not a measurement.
{"formula": "NiRh4Pt3", "space_group": "I4/mmm", "property": "Bader charges", "method": {"name": "r²SCAN, with Bader's analysis of the density", "program": "our DFT code", "known_error": "In our tests on over 100 crystals, our DFT code's and VASP's mean charges of an element differed by 0.01 e in the median, and by about 0.3 e at most, in perchlorates, where our DFT code's match a calculation with all the electrons."}, "notes": ["Sites are numbered by element in the order of the structure's list, and are given only where an element's atoms differ by 0.05 e or more.", "A Bader charge is not an oxidation state: in a salt it's usually smaller, and in an alloy it also counts how the atoms share the space.", "Our own script averages the atoms' charges, and gives any maximum of the density on a bond between two like atoms of a non-metal or metalloid to those atoms.", "Electrons between the atoms, as in an electride, count as an atom's unless the density has a maximum there.", "The values leave out spin–orbit coupling.", "The remaining notes are on the crystal's structure and ground state.", "r²SCAN can give a metal moments that are too large, or that the real one lacks, and can choose the wrong order."], "values": {"mean_charges_e": {"Ni": 0.39, "Rh": 0.1, "Pt": -0.27}, "charges_of_unlike_sites_e": {"Pt1": -0.39, "Pt2": -0.21}, "mean_basin_volumes_Å3": {"Ni": 10.2, "Rh": 13.7, "Pt": 15.8}}, "structure": {"cell": {"a": 3.819, "c": 15.411}, "sites": [["Ni", "2a", 0, 0, 0], ["Rh", "8g", 0, 0.5, 0.1212], ["Pt", "2b", 0, 0, 0.5], ["Pt", "4e", 0, 0, 0.2507]], "relaxed_in": "r²SCAN", "starting_structure": "a calculated one from the Alexandria database"}, "ground_state": {"method": "r²SCAN", "program": "our DFT code", "energy_above_hull_meV_per_atom": 33, "magnetic_order": "ferromagnetic"}, "run_times": {"this_property": ["Our DFT code, r²SCAN single point with Bader charges (8 atoms, 784 k-points, spin-polarised): 79 s on 4 vCPUs (AMD EPYC)."]}}